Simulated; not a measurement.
{"formula": "Rb2KCrI6", "space_group": "R-3", "property": "refractive index and optical absorption", "method": {"name": "r²SCAN+U+rVV10 by independent particles, moved to HSE06's gap, without excitons, local fields, phonons or spin–orbit coupling", "program": "dft", "known_error": "We have no test on magnets, and in our tests on 54 other crystals with direct gaps over 1.2 eV, it missed the refractive index measured below the gap by 3% on average."}, "notes": ["In a magnet one shift for all transitions is crude, and those within an ion's own shell, which colour many such crystals, are missing. If p, d or f levels of I form a band edge, spin–orbit coupling mixes them, which can brighten a weak or forbidden transition, though not one that parity forbids.", "The onsets share the error of HSE06's gap. In our tests on 44 magnetic insulators of 3d metals, HSE06 missed the measured gap, mostly an edge of absorption, by 0.7 eV on average, and was usually too wide.", "Coordinates of k are in the reciprocal axes of the conventional cell.", "The remaining notes are on the crystal's structure and ground state.", "In our tests on five chlorides and bromides, the gap in r²SCAN with a U was up to 1.5 eV too narrow.", "With spin–orbit coupling a gap in r²SCAN+U+rVV10 is usually too narrow, so it needn't be nearer the real one than the gap without.", "r²SCAN+U+rVV10 can choose the wrong magnetic order, or give one to a crystal that really has none."], "caution": "Some of these results are doubtful; see the notes after them.", "structure": {"cell": {"a": 8.696, "c": 19.084}, "sites": [["Rb", "6c", 0, 0, 0.2526], ["K", "3a", 0, 0, 0], ["Cr", "3b", 0, 0, 0.5], ["I", "18f", 0.048, 0.4417, 0.2493]], "relaxed_in": "r²SCAN+U+rVV10 (U = 1 eV on Cr)", "starting_structure": "a calculated one from the Alexandria database"}, "values": {"refractive_index_at_long_wavelengths": 2.0, "electronic_permittivity": 3.99, "refractive_index_at_589_nm": 2.29, "refractive_index_at_589_nm_by_polarisation": {"across c": 2.27, "along c": 2.33}, "birefringence_at_long_wavelengths": 0.009, "birefringence_at_589_nm": 0.061, "abbe_number": null, "onset_of_direct_absorption_at_1_per_μm_eV": 2.22, "onset_above_band_gap_eV": 0.19, "onset_of_direct_absorption_at_10_per_μm_eV": 2.39, "direct_absorption_at_589_nm_per_μm": 0, "efficiency_of_an_ideal_solar_cell_0.5_μm_thick_by_direct_absorption_percent": 15.8}, "ground_state": {"method": "r²SCAN+U+rVV10", "program": "dft", "energy_above_hull_meV_per_atom": 39, "magnetic_order": "ferromagnetic"}, "notes_on_the_results": {"notes": ["Every transition is moved up by 0.66 eV, which makes the least direct gap 2.19 eV, as in HSE06. The band gap in HSE06 is 2.03 eV, and without phonons nothing is absorbed between the two.", "The transition across r²SCAN+U+rVV10's least direct gap, at the zone-boundary point k = (0, 0.5, 1), is weak: its Kane energy 2|p|²/m is 0.27 eV, as a mean over polarisations (0.10 across c and 0.60 along c). That is summed over the 2 transitions within about 0.03 eV of the lowest. The first transition at that point whose mean Kane energy is 1 eV or more lies 1.90 eV higher.", "The polarisations' onsets lie close together: their spread, from where one reaches 1 per μm to where all do, is 0.05 eV.", "Up to 9 eV, the mean ε₂, smoothed by 0.1 eV, has peaks of 3.4 at 2.5 eV, 4.5 at 4.4 eV and 6.0 at 8.0 eV.", "The mean index doesn't rise from 656 nm to 486, where it is 2.17 and 2.01, so it has no Abbe number.", "Sunlight (AM1.5G) offers 14.0 mA/cm² above the band gap of 2.03 eV, of which a film 500 nm thick on a mirror, with no reflection at its front, absorbs 10.0 by direct transitions. With only the radiative loss of a perfect absorber with that gap, a film's efficiency would be 15.8%.", "Spin–orbit coupling, which is left out, narrows the band gap by an estimated 0.22 eV, and may move the onsets by as much. The absorption at 589 nm could then be much stronger.", "The remaining notes are on the crystal's structure and ground state.", "The spins lie 8.1 Å or more apart and hardly couple, so they would be paramagnetic at all but the lowest temperatures."]}, "run_times": {"this_property": ["HSE06 single point with band energies (10 atoms, 3×3×3 k-mesh, bands at 3 k-points, spin-polarised): 73 s on 16 vCPUs (Intel Xeon).", "r²SCAN+U+rVV10 single point with independent-particle optics (10 atoms, 256 k-points, 148 bands, k·p interpolation between the k-points, spin-polarised): 1.9 min on 16 vCPUs (Intel Xeon).", "r²SCAN+U+rVV10 single point with independent-particle optics (10 atoms, 256 k-points, 1 k-point for the optics, 28 empty bands, spin-polarised): 80 s on 16 vCPUs (Intel Xeon).", "Together these used 72 vCPU-minutes."]}}